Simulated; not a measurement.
{"formula": "Y12Fe2In3", "space_group": "I4/mmm", "property": "orbital make-up of the electronic states", "method": {"name": "r²SCAN, with Löwdin's projections of the states", "program": "our DFT code", "known_error": "In our tests on 61 crystals, our DFT code and VASP agreed within 0.05 eV on a centre and 1 point on a share nine times in ten, but another choice of orbitals often changes a share by 10 to 60% of itself, and typically moves a centre by 0.1 eV, or by 0.3 for an early metal's d and 0.7 for a metal's p."}, "notes": ["Our DFT code projects the states on free atoms' orbitals, made orthogonal by Löwdin's method, and our own script averages over energy, so counts and shares are approximate.", "A shell's centre is the mean energy of the middle 80% of its filled states, over all its element's atoms, and its marks are the means around their 10% and 90% points. Its count includes its share of the bonds, so a formally empty shell has one too.", "Energies are from the Fermi level, and states are counted down to −12 eV, or −17 for Y 4d, In 5s and In 5p. A shell may have gaps between its marks, so its centre is a mean and needn't be a level. Weight in a distant band can pull a mark far out, and the centre too.", "Densities of states are of both spins, and are converged to about 5%, except beside narrow peaks and in dips. Those at the Fermi level are averaged over about 0.1 eV, so beside a steep edge they take in its tail.", "The rest of the states lies in shells that aren't named, such as most elements' outer s, or in no orbital, as between the atoms. Most metals' empty p shells aren't projected on, so their neighbours' counts and shares take in part of that weight.", "The d shell of Y is wide enough to take in part of the neighbours' states, so its weight in the filled states and at the Fermi level can be too high.", "These states are calculated without spin–orbit coupling, which would split In 5p.", "The remaining notes are on the crystal's structure and ground state.", "r²SCAN puts the magnetic metals Cr, Fe and Co too low in energy beside many of their compounds, so one that has been made can seem unstable, most of all where that element is among its competing phases.", "r²SCAN can give a metal moments that are too large, or that the real one lacks, and can choose the wrong order."], "caution": "The crystal's structure or ground state is in some doubt; see the notes after the results.", "values": {"filled_shells": {"Y 4d": {"electrons_per_atom": 2.0, "centre_eV": -1.38, "lower_mark_eV": -3.5, "upper_mark_eV": -0.4}, "Fe 3d": {"electrons_per_atom": 6.8, "centre_eV": -2.35, "lower_mark_eV": -3.5, "upper_mark_eV": -0.7}, "In 5s": {"electrons_per_atom": 1.2, "centre_eV": -5.73, "lower_mark_eV": -6.4, "upper_mark_eV": -3.7}, "In 5p": {"electrons_per_atom": 2.7, "centre_eV": -1.7, "lower_mark_eV": -3.2, "upper_mark_eV": -0.6}}, "states_at_the_fermi_level_per_eV_per_atom": 0.5, "mean_states_per_eV_per_atom_in_ranges_from_the_fermi_level": {"−1.5 to 0 eV": 0.98, "−0.3 to 0 eV": 0.44, "0 to 0.3 eV": 0.8, "0 to 1.5 eV": 1.26}, "shares_at_the_fermi_level_percent": {"Y 4d": 75, "Fe 3d": 7, "In 5p": 5, "the rest": 13}, "states_at_the_fermi_level_per_eV_per_atom_of_its_element": {"Y 4d": 0.52, "Fe 3d": 0.28, "In 5s": 0.009, "In 5p": 0.15}}, "structure": {"cell": {"a": 9.794, "c": 10.012}, "sites": [["Y", "8h", 0.3076, 0.3076, 0], ["Y", "16n", 0, 0.2483, 0.2026], ["Fe", "4e", 0, 0, 0.383], ["In", "2a", 0, 0, 0], ["In", "4c", 0, 0.5, 0]], "relaxed_in": "r²SCAN", "starting_structure": "a guess, made by putting other elements into another crystal's structure, and relaxing or resizing it with learned potentials"}, "ground_state": {"method": "r²SCAN", "program": "our DFT code", "energy_above_hull_meV_per_atom": 24, "magnetic_order": "antiferromagnetic"}, "notes_on_the_results": {"notes": ["Within 1.5 eV of the Fermi level the density of states, per eV and atom and averaged over about 0.1 eV, is highest (1.70) at +1.00 eV. Within 1.5 eV of the Fermi level it is lowest (0.40) at −0.15 eV.", "The remaining notes are on the crystal's structure and ground state.", "In its magnetic order, a distortion strains the crystal by up to 0.2%, which is averaged out in the structure that is given."]}, "run_times": {"this_property": ["Our DFT code, r²SCAN single point with density of states (34 atoms, 75 k-points, 320-point k-mesh for the density of states, spin-polarised): 6.2 min on 16 vCPUs (AMD EPYC)."]}}